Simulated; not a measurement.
{"formula": "Zn2GeSiN4", "space_group": "P2_1", "property": "point defect", "of": {"defect": "Co on Zn's site", "site": ["Zn", "2a", 0.0787, 0, 0.3721]}, "method": {"name": "HSE06 supercell at one k-point, with the atoms held where r²SCAN left them after a search in PBEsol, and corrected for its size", "program": "VASP 6.6.1, with our DFT code for the band gap and the permittivities, and pydefect 0.10.1 for the correction", "known_error": "Twelve levels of V to Ni in five semiconductors, none an oxide or halide, lay 0.2 eV too near the valence band on average and up to 0.75."}, "notes": ["VASP then ran HSE06 on five of the defect's structures and on the perfect cell, with the atoms held. Those are the states that were stable in r²SCAN or might become so, with any other spin that lay lowest in PBEsol but that neither of the two could hold, and the hybrid hasn't tested any other charge. The valence-band top is the perfect cell's highest level, moved by r²SCAN's step from its k-point to the true top, and the gap of 4.2 eV is HSE06's by our DFT code.", "Where Co has a partly filled d or f shell, its levels are less sure, since its structures and spins come from semilocal functionals, and a hybrid too can misplace such a shell.", "Only the nearest neighbours are listed, so longer bonds may be left out.", "The remaining notes are on the crystal's structure and ground state.", "The gap in r²SCAN is typically 20 to 30% too narrow, by our tests."], "caution": "Some of these results are doubtful; see the notes after them.", "values": {"host_band_gap_eV": 4.16, "stable_charges": [1, 0], "transition_levels": [{"charges": "+1/0", "above_valence_band_eV": 0.64, "below_conduction_band_eV": 3.51}]}, "structure": {"cell": {"a": 5.343, "b": 5.098, "c": 6.342, "beta": 90.25}, "sites": [["Zn", "2a", 0.0787, 0, 0.3721], ["Zn", "2a", 0.4106, 0.5009, 0.8788], ["Ge", "2a", 0.4245, 0.503, 0.3704], ["Si", "2a", 0.0742, -0.0011, 0.8786], ["N", "2a", 0.0573, 0.3423, 0.9035], ["N", "2a", 0.091, 0.4007, 0.3482], ["N", "2a", 0.3864, 0.8991, 0.8603], ["N", "2a", 0.4361, 0.8653, 0.3879]], "relaxed_in": "r²SCAN", "starting_structure": "a calculated one from the Materials Project"}, "ground_state": {"method": "r²SCAN", "program": "our DFT code", "energy_above_hull_meV_per_atom": 6, "magnetic_order": "none"}, "notes_on_the_results": {"notes": ["Charges from +3 to −1 were calculated, in a supercell of 64 atoms whose images lie 9.7 Å apart. There, at one mean-value k-point, away from Γ, VASP relaxed 26 defect structures with PBEsol, and then, with r²SCAN, the best at each charge that the defect held. A relaxation stops, often at its first step in the second functional, once it is predicted to gain under 4 meV more in the first or 8 meV in the second, and that gain is counted. One that runs out of steps may have up to 50 meV left. The size correction (after Kumagai and Oba) uses a static permittivity of 9.3 to 10.1 by axis. Of two sites it is on the one that is lowest at a charge of +1, by 0.20 eV in PBEsol. Its other charges were started only there, and on another site its levels may differ.", "As the Fermi level rises through the gap, the defect's charge goes from +1 to 0. (+1/0) lies 0.64 eV above the valence-band top and 3.51 eV below the conduction-band bottom. No negative state was found to be stable in the gap (though the crossing (0/−1) lies only 0.11 eV inside the conduction band).", "Counting from the valence-band top, the study from r²SCAN's energies, in the same gap, has (+1/0) at 1.17 eV; (0/−1) at 4.03 eV.", "At a charge of +1, with four unpaired electrons and 81% of the atoms' spin on one Co, it has 4 N at 1.96 to 1.99 Å, where Zn had 4 N at 2.03 to 2.06 Å. At a charge of 0, with three unpaired electrons and 93% of the atoms' spin on one Co, it has 4 N at 2.01 to 2.05 Å, where Zn had 4 N at 2.03 to 2.06 Å.", "In HSE06 some of the charge is in a band at a charge of +3, so that state is left out.", "HSE06 often makes so wide a gap too narrow, by a few tenths of an eV or, in the widest, by over 2 eV, so levels may lie further from one edge or both than is given, and one just inside the true gap may be missed."]}, "run_times": {"this_property": ["Our DFT code, r²SCAN single point (16 atoms, 54 k-points): 17 s on 4 vCPUs (Intel Xeon Platinum 8259CL).", "Our DFT code, HSE06 single point with band energies (16 atoms, 36 k-points, bands at 3 k-points): 67 s on 16 vCPUs (Intel Xeon).", "Our DFT code, r²SCAN single point with band energies (16 atoms, 108 k-points, bands at 4 k-points): 25 s on 4 vCPUs (Intel Xeon 6975P-C).", "Our DFT code, r²SCAN DFPT Γ-point phonons, permittivity and Born charges with their ground state (16 atoms, 54 k-points, further k-points of its own for the field's response): 1.7 min on 4 vCPUs (Intel Xeon 6975P-C).", "pydefect, finite-size charge corrections, 34 runs: 2 to 4 s each on 4 vCPUs, summing to 87 s.", "Its runs, timed or not, include those on the perfect crystal, and the semilocal search for the defect's structures."]}}